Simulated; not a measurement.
{"formula": "Au5In4Ga", "space_group": "P1", "property": "orbital make-up of the electronic states", "method": {"name": "r²SCAN, with Löwdin's projections of the states", "program": "our DFT code", "known_error": "In our tests on 61 crystals, our DFT code and VASP agreed within 0.05 eV on a centre and 1 point on a share nine times in ten, but another choice of orbitals often changes a share by 10 to 60% of itself, and typically moves a centre by 0.1 eV, or by 0.3 for an early metal's d and 0.7 for a metal's p."}, "notes": ["Our DFT code projects the states on free atoms' orbitals, made orthogonal by Löwdin's method, and our own script averages over energy, so counts and shares are approximate.", "A shell's centre is the mean energy of the middle 80% of its filled states, over all its element's atoms, and its marks are the means around their 10% and 90% points. Its count includes its share of the bonds, so a formally empty shell has one too.", "Energies are from the Fermi level, and states are counted down to −12 eV, or −17 for In 5s, In 5p, Ga 4s and Ga 4p. A shell may have gaps between its marks, so its centre is a mean and needn't be a level. Weight in a distant band can pull a mark far out, and the centre too.", "Densities of states are of both spins, and are converged to about 5%, except beside narrow peaks and in dips. Those at the Fermi level are averaged over about 0.1 eV, so beside a steep edge they take in its tail.", "The rest of the states lies in shells that aren't named, such as most elements' outer s, or in no orbital, as between the atoms. Most metals' empty p shells aren't projected on, so their neighbours' counts and shares take in part of that weight.", "These states are calculated without spin–orbit coupling, which would split Au 5d and In 5p."], "values": {"filled_shells": {"Au 5d": {"electrons_per_atom": 9.6, "centre_eV": -4.88, "lower_mark_eV": -6.1, "upper_mark_eV": -3.5}, "In 5s": {"electrons_per_atom": 1.4, "centre_eV": -5.17, "lower_mark_eV": -8.6, "upper_mark_eV": -0.9}, "In 5p": {"electrons_per_atom": 1.9, "centre_eV": -3.91, "lower_mark_eV": -7.9, "upper_mark_eV": -0.6}, "Ga 4s": {"electrons_per_atom": 1.4, "centre_eV": -6.14, "lower_mark_eV": -9.3, "upper_mark_eV": -1.1}, "Ga 4p": {"electrons_per_atom": 2.1, "centre_eV": -4.01, "lower_mark_eV": -7.6, "upper_mark_eV": -0.7}}, "states_at_the_fermi_level_per_eV_per_atom": 0.33, "mean_states_per_eV_per_atom_in_ranges_from_the_fermi_level": {"−1.5 to 0 eV": 0.34, "−0.3 to 0 eV": 0.32, "0 to 0.3 eV": 0.33, "0 to 1.5 eV": 0.33}, "shares_at_the_fermi_level_percent": {"In 5p": 42, "In 5s": 16, "Au 5d": 11, "Ga 4p": 11, "Ga 4s": 3, "the rest": 17}, "states_at_the_fermi_level_per_eV_per_atom_of_its_element": {"Au 5d": 0.075, "In 5s": 0.13, "In 5p": 0.34, "Ga 4s": 0.11, "Ga 4p": 0.36}}, "structure": {"cell": {"a": 5.457, "b": 6.419, "c": 6.515, "alpha": 89.04, "beta": 102.21, "gamma": 110.7}, "sites": [["Au", "1a", 0, 0, 0], ["Au", "1a", 0.132, 0.8501, 0.623], ["Au", "1a", 0.5294, 0.6726, 0.1716], ["Au", "1a", 0.6773, 0.527, 0.8107], ["Au", "1a", 0.875, 0.1626, 0.3829], ["In", "1a", 0.0256, 0.6061, 0.2384], ["In", "1a", 0.1184, 0.4081, 0.7836], ["In", "1a", 0.4249, 0.2709, 0.4122], ["In", "1a", 0.5301, 0.0968, 0.9722], ["Ga", "1a", 0.5813, 0.824, 0.561]], "relaxed_in": "r²SCAN", "starting_structure": "a calculated one from the Alexandria database"}, "ground_state": {"method": "r²SCAN", "program": "our DFT code", "energy_above_hull_meV_per_atom": 55, "magnetic_order": "none"}, "notes_on_the_results": {"notes": ["Within 1.5 eV of the Fermi level the density of states, per eV and atom and averaged over about 0.1 eV, is highest (0.39) at −1.40 eV. Within 1.5 eV of the Fermi level it is lowest (0.32) at −0.70 eV."]}, "run_times": {"this_property": ["Our DFT code, r²SCAN single point with density of states (10 atoms, 252 k-points, 1,573-point k-mesh for the density of states): 2.4 min on 16 vCPUs (AMD EPYC)."]}}